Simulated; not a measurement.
{"formula": "La2Rh4GaAs3", "space_group": "P-4m2", "property": "magnetic ground state among collinear orders", "method": {"name": "r²SCAN", "program": "dft", "known_error": "On metals with no moment on V to Ni or in an f shell in our tests, it told rightly whether a magnet has a net moment or is an antiferromagnet in 4 of 7, gave moments to 7 of 18 that have no magnetic order, and made weak magnets' moments several times too large. Its competing phases and elements may have used any of our builds. Put on one zero, their energies agreed within 0.13 meV per atom in nine of ten, but about one magnetic run in fifty ended in another state."}, "notes": ["The moments are spins alone, and a site's is that within a sphere whose radius is about 0.4 of its atom's shortest bond.", "A label such as Rh1 counts that element's sites, in the structure's order."], "values": {"magnetic_order": "antiferromagnetic", "kind_of_order_is_decided_in_this_method": false, "net_moment_μB_per_formula_unit": 0.0, "site_moments_μB": {"Rh1": [0.28, -0.28], "Rh2": [0.27, -0.27]}}, "structure": {"cell": {"a": 4.273, "c": 10.146}, "sites": [["La", "2g", 0, 0.5, 0.2543], ["Rh", "1a", 0, 0, 0], ["Rh", "1b", 0.5, 0.5, 0], ["Rh", "2g", 0, 0.5, 0.6258], ["Ga", "1c", 0.5, 0.5, 0.5], ["As", "1d", 0, 0, 0.5], ["As", "2g", 0, 0.5, 0.8673]], "relaxed_in": "r²SCAN", "starting_structure": "a calculated one from the Alexandria database"}, "ground_state": {"method": "r²SCAN", "program": "dft", "energy_above_hull_meV_per_atom": 51}, "notes_on_the_results": {"notes": ["The magnetic order is undecided, since the lowest states are too close to rank with confidence. The values are for one of them. Spins are parallel out to 9.56 Å, and opposed in all of the Rh1–Rh1 pairs at 10.15 Å and in all of the Rh2–Rh2 pairs at 10.15 Å. The spins form alternating (001) layers, 10.1 Å apart. Only some starts reach its moments, and DFT often gives such a metal moments that the real one lacks, so this one's may not be real.", "This is the lowest state found from ten collinear starts. With the two compared states relaxed and with the full k-points, this state lies 0.4 meV per magnetic atom below the state without moments. The atoms that count as magnetic here are half of the Rh."]}}